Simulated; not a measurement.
{"formula": "FeSnRuO6", "space_group": "P4_2nm", "property": "surface energy and work function", "of": {"face": "(1 0 0)", "termination": "3 O, with FeSnRu at 0.90 Å beneath it as cut"}, "method": {"name": "r²SCAN on a slab", "program": "dft", "known_error": "In our r²SCAN tests on four faces of Fe and Ni, work functions were 0.25 to 1.0 eV too low, and Fe's mean surface energy matched measurement; other magnets' are untested."}, "notes": ["The slab was started in the crystal's magnetic order, and no other was tried at the face.", "The surface stress is rough: in our test on one face of a metal, it went from 0.8 to 1.9 N/m with the mesh and the thickness.", "The moments are sizes, for each element's outermost atoms, however deep those lie. Each is within a sphere whose radius is about 0.4 of its atom's shortest bond, so a change in that bond at the face changes the value by that alone.", "The cut breaks 4.7 Fe–O (1.99 Å), 4.7 Ru–O (1.94 Å) and 4.7 Sn–O (2.04 Å) bonds per nm², for the two new faces together.", "The slab's atoms weren't shaken in DFT, so any distortion that orders the orbitals at the face may have been missed. In our tests with a U on six faces whose ions have a choice of orbitals, shaking lowered two surface energies, by 12 and 23%.", "The slab is bare and stoichiometric. A learned potential (PET-OMat) chose its cut and starting positions, from which r²SCAN relaxed it. A reconstruction may have been missed, and no other thickness was tried.", "The values leave out spin–orbit coupling.", "The remaining notes are on the crystal's structure and ground state.", "Without a U, r²SCAN can turn an insulating oxide or halide with moments into a metal.", "The magnetic orders were compared without spin–orbit coupling, which is strong on Ru, and can change which is lowest.", "r²SCAN can give a metal moments that are too large, or that the real one lacks, and can choose the wrong order."], "caution": "Some of these results are doubtful; see the notes after them.", "structure": {"cell": {"a": 4.624, "c": 9.269}, "sites": [["Fe", "2a", 0, 0, 0], ["Sn", "2a", 0, 0, 0.3305], ["Ru", "2a", 0, 0, 0.6644], ["O", "4c", 0.1877, 0.1877, 0.8287], ["O", "4c", 0.1955, 0.1955, 0.5055], ["O", "4c", 0.2027, 0.2027, 0.1617]], "relaxed_in": "r²SCAN", "starting_structure": "a calculated one from the Alexandria database", "slab": {"atoms": 54, "thickness_A": 13.9, "surface_cell": {"a": 4.62, "b": 9.27, "gamma": 90.0}}}, "values": {"surface_energy_J_per_m2": 1.3, "work_function_eV": 6.5, "tensile_surface_stress_averaged_over_directions_N_per_m": -0.9, "outer_atoms_move_out_from_slab_middle_A": {"O": {"least": -0.03, "greatest": 0.61}}, "moment_within_spheres_of_topmost_atoms_μB": {"Fe": 3.55, "Ru": 0.09}, "their_moment_within_spheres_in_the_crystal_μB": {"Fe": 3.8, "Ru": 1.47}}, "ground_state": {"method": "r²SCAN", "program": "dft", "energy_above_hull_meV_per_atom": 42, "magnetic_order": "ferrimagnetic"}, "notes_on_the_results": {"notes": ["Relaxing moves O atoms by up to 1.6 Å, so the values are of a face that has rearranged, and may no longer end as it was cut.", "In r²SCAN+U (U = 2.5 eV on Fe) the crystal is a metal. Here it's relaxed and cut without the U, which our slabs keep only for closed shells, or for magnets with a clear gap. The slab's d or f electrons may still have settled in other orbitals than the crystal's, which isn't checked directly."]}, "run_times": {"this_property": ["The learned potential PET-OMat, first guess at the structure, which DFT may not use (18 atoms): 14 s on 4 vCPUs (AMD EPYC).", "The learned potential PET-OMat, screening and relaxations of candidate slabs, 4 runs: from 1.8 min (at most 96 atoms, 1 face) to 4.7 min (at most 96 atoms, 11 faces) on 16 vCPUs (AMD EPYC), summing to 12 min.", "r²SCAN relaxation in a fixed cell, 6 runs (spin-polarised, cell with vacuum): from 87 s (36 atoms, 64 k-points, 6 steps) to 6.2 min (72 atoms, 32 k-points, 10 steps) on 16 vCPUs (AMD EPYC), summing to 22 min.", "r²SCAN single point, 10 runs (spin-polarised): from 38 s (18 atoms, 1,008 k-points) to 6.8 min (72 atoms, 72 k-points, cell with vacuum) on 16 vCPUs (AMD EPYC), summing to 32 min.", "Together these used 18 vCPU-hours.", "These runs were for 6 cuts of its faces together."]}}